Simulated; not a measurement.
{"formula": "YAl3C3", "space_group": "P6_3/mmc", "property": "lattice thermal conductivity", "of": {"temperature_K": 300}, "method": {"name": "harmonic phonons by finite displacements in r²SCAN", "program": "Our DFT code for the forces and phonopy 4.13 for the interpolation, with our own scripts for the force constants and sums", "known_error": "In our tests of r²SCAN, 11 of 136 crystals with a measured structure had an imaginary mode, and in 7 crystals whose lowest mode was at 20i to 73i cm⁻¹, VASP's lay within 9 cm⁻¹ of it."}, "notes": ["The remaining notes are on the crystal's structure and ground state.", "In an intermetallic compound, boride, carbide or silicide of a transition metal, the gap in r²SCAN can be too wide as well as too narrow."], "caution": "Some of these results are doubtful; see the notes after them.", "values": {"conductivity_W_per_m_K": null}, "structure": {"cell": {"a": 3.421, "c": 17.275}, "sites": [["Y", "2a", 0, 0, 0], ["Al", "2c", "1/3", "2/3", 0.25], ["Al", "4f", "1/3", "2/3", 0.6342], ["C", "2d", "1/3", "2/3", 0.75], ["C", "4f", "1/3", "2/3", 0.0935]], "relaxed_in": "r²SCAN", "starting_structure": "a calculated one from the Materials Project"}, "ground_state": {"method": "r²SCAN", "program": "our DFT code", "energy_above_hull_meV_per_atom": 0, "magnetic_order": "none"}, "notes_on_the_results": {"notes": ["No conductivity was calculated, since the Boltzmann equation needs every phonon to be real.", "With so small a gap the electrons are smeared by 0.15 eV, as a metal's are, which can put some of them across it.", "There are imaginary modes at 2 of the 4 wavevectors that were calculated. The lowest calculated mode is 101i cm⁻¹ at M. It has 83% of its kinetic energy on Al and 13% on C, and moves the atoms mostly along c. Al moves furthest. So the crystal would distort at 0 K, unless zero-point motion prevents it. Heat can make such a structure stable, which harmonic phonons can't show. The interpolation between the waves goes down to 137i cm⁻¹, which may be its own error."]}, "run_times": {"this_property": ["Our DFT code, r²SCAN single point (14 atoms, 576 k-points): 13 s on 4 vCPUs (AMD EPYC).", "Our DFT code, r²SCAN single point, 29 runs: from 16 s (14 atoms, 576 k-points) to 62 s (28 atoms, 288 k-points) on 16 vCPUs (AMD EPYC), summing to 15 min.", "phonopy, phonon spectrum and thermal properties from given force constants (14 atoms): 2 s on 4 vCPUs (AMD EPYC).", "phonopy, phonon density of states from given force constants (14 atoms): 2 s on 4 vCPUs (AMD EPYC).", "Together these used 4.1 vCPU-hours."]}}